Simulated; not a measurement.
{"formula": "CoRh2InB", "space_group": "P4/mmm", "property": "plasma frequency and Fermi velocity", "method": {"name": "r²SCAN", "program": "The DFT code and BoltzTraP2 26.3.1", "known_error": "In our tests on 28 metals, its plasma frequencies missed the measured ones by 13% in the median and were mostly too high, most of all in the magnets Fe and FeSn, at 1.7 and 2.6 times the measured."}, "notes": ["BoltzTraP2 interpolated the bands from 272 irreducible k-points. The sums over the Fermi surface are at 300 K, without spin–orbit coupling, averaged over magnetic domains. The plasma frequency is Drude's, unscreened. All electrons are taken to have one mean free path λ, which isn't calculated. Correlations that make electrons heavier are left out.", "These are the figures of the magnetic order that is given, and can change much with that order.", "The remaining notes are on the crystal's structure and ground state.", "r²SCAN puts the magnetic metals Cr, Fe and Co too low in energy beside many of their compounds, so one that has been made can seem unstable, most of all where that element is among its competing phases.", "r²SCAN can give a metal moments that are too large, or that the real one lacks, and can choose the wrong order."], "caution": "The crystal's structure or ground state is in some doubt; see the notes after the results.", "structure": {"cell": {"a": 4.103, "c": 3.945}, "sites": [["Co", "1a", 0, 0, 0], ["Rh", "2e", 0, 0.5, 0.5], ["In", "1c", 0.5, 0.5, 0], ["B", "1b", 0, 0, 0.5]], "relaxed_in": "r²SCAN", "starting_structure": "a calculated one from the Alexandria database"}, "values": {"plasma_frequency_eV": 2.7, "rms_fermi_velocity_1e5_m_per_s": 3.11, "resistivity_times_mean_free_path_1e-16_ohm_m2": 22.9, "lowest_plasma_frequency_eV": 2.16, "highest_plasma_frequency_eV": 3.54, "resistivity_times_mean_free_path_along_best_axis_1e-16_ohm_m2": 14.1, "resistivity_times_mean_free_path_along_worst_axis_1e-16_ohm_m2": 33.5, "spin_polarisation_of_current_percent": -4}, "ground_state": {"method": "r²SCAN", "program": "dft", "energy_above_hull_meV_per_atom": 68, "magnetic_order": "ferrimagnetic", "kind_of_order_is_decided_in_this_method": false}, "notes_on_the_results": {"notes": ["The plasma frequency is 2.16 eV in the ab plane and 3.54 along c, with a root mean square of 2.70.", "The resistivity times λ is 33.5 × 10⁻¹⁶ Ω m² in the ab plane and 14.1 along c, with a harmonic mean of 22.9.", "The mean plasma frequency is 1.87 eV for the majority spin and 1.95 eV for the minority spin, which add in squares. In these sums the two spins have 0.19 and 0.19 states per eV and atom, with root-mean-square velocities of 3.03 and 3.20 × 10⁵ m/s. With one relaxation time, the current's spin polarisation is 4%, in favour of the minority spin.", "The remaining notes are on the crystal's structure and ground state.", "In its magnetic order, a distortion shifts atoms by up to 0.01 Å, which is averaged out in the structure that is given."]}, "run_times": {"this_property": ["r²SCAN single point with band energies, 3 runs (10 atoms, 648 k-points, spin-polarised): from 23 s (bands at 272 k-points) to 49 s (bands at 107 k-points) on 16 vCPUs (Intel Xeon), summing to 1.8 min.", "BoltzTraP2, band interpolation and Boltzmann transport, 2 runs (10 atoms, 10 bands): 3 s (107 irreducible k-points) and 4 s (272 irreducible k-points) on 4 vCPUs (AMD EPYC).", "Together these used 29 vCPU-minutes."]}}